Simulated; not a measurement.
{"title": "Selective deposition: a molecule's loss from a full layer of benzotriazole on amorphous SiO₂ with 4.1 OH per nm², by H₂O [water]", "notation": "A star marks what is bound to the surface. Where an atom or a bond is called the face's, it may be the layer's.", "scope": "Only a few sorts of loss were searched, and “the by-product” is whatever leaves the layer. What leaves may be another tautomer than the inhibitor's.", "series": [{"series": "Selective deposition: a molecule's loss from a layer of benzotriazole on each surface, by H₂O [water]", "what_changes": "the surface"}, {"series": "Selective deposition: a molecule's loss from a layer of each inhibitor on amorphous SiO₂ with 4.1 OH per nm², by H₂O [water]", "what_changes": "the inhibitor"}, {"series": "Selective deposition: a molecule's loss from a layer of benzotriazole on amorphous SiO₂ with 4.1 OH per nm², by each co-reactant", "what_changes": "the co-reactant"}], "method": {"slab": "The slab was cut from a glass that the learned potential PET-MAD-S 1.6 quenched from the melt, and that r²SCAN+rVV10 relaxed to zero stress. Its lower part is held, and the cut bonds there are capped with H or OH. That potential chose which silanols to condense, and annealed the top, and r²SCAN+rVV10 then chose among several forms. It carries a layer of C₆H₄N₃ from benzotriazole, held by N–Si bonds, in place of some of the face's OH (benzotriazole + OH* → C₆H₄N₃* + H₂O), with 3 in the cell, or 2.1 per nm². Learned potentials proposed that packing, and it's full by our own criterion. For each sort of loss up to three molecules were tried, from the half that the potential finds better held (or the nearest pairs, for a disulfide), and the easiest is given. A weaker one may go sooner, and the last ones later. For this record DFT relaxed all but the 34 held atoms of the slab's 134 (Si₂₉C₁₈H₂₁N₉O₅₇), in a periodic cell of 12.05 by 12.04 Å at 91° (1.45 nm²) that is 30 Å high.", "dft": "Plane-wave PAW DFT, with a cutoff of 540 eV (around which the plane waves fade out), the Γ point alone, Gaussian smearing of 0.01 eV and a dipole correction. Each gas is one molecule in a box, at the same cutoff. Structures were converged on r²SCAN+rVV10's own forces, to 0.03 eV/Å unless a doubt says otherwise, by our optimiser, in which a learned potential only chooses the next point. Each energy is then a single point with a search for lower electronic states, magnetic ones included. The values in HSE06-D3(BJ), optB88-vdW, rev-vdW-DF2 and ωB97M-V are such single points on r²SCAN+rVV10's structures, and not those methods' own minima or saddles.", "search_for_poses": "The bound state is the lowest unreacted one that the searches for reactions met, so only places near the reacting sites were tried.", "search_for_reactions": "The sorts of reaction were chosen by rule, from the molecule's groups and the face's sites. Each was searched with the potential PET-MAD (PET-MAD-S 1.6, learned from r²SCAN without spin), with D3(BJ) added, from many docked starts at a few sites of each kind, by climbing from half-made bonds and by driving them. DFT followed the likeliest paths of the likeliest sorts, going by their tops and by how firmly their products are held. A product is its own path's, and a lower one may lie at another site. A saddle has a negative curvature in DFT, and was followed down on both sides. No barrier was searched for between the gas, the bound state and a path's own start. A lower path, or another reaction altogether, may exist.", "warnings": "The optimiser's points go through the program's interface for dynamics, which can warn of a trajectory's energy whenever the search jumps to an unrelated structure. A real change of electronic state at a given structure shows against its single point, and is then listed as a doubt.", "states": "All of these are r²SCAN+rVV10's, unless a key names another method. An atom's number is its place in the cell, and a bonded neighbour is any atom within about 1.3 times the sum of the covalent radii, which at a saddle can be a mere contact. Energies count from the surface before the step, with any arriving gas far away. An imaginary wavenumber is from DFT's curvature along a direction that the optimiser's model gave, so its size is a lower limit. A slab's gap and edges are those of the whole thin slab at its k-points, surface states and underside included, so they aren't the material's own. Where a molecule has no bound empty level, its LUMO is a state of its box. The dipole is the whole cell's, and is positive where its positive end is on top. Lists of vibrations hold the other atoms still, and so can give a smaller imaginary one. Positions are those of the molecule and the atoms that hold it, with the vacuum along +z."}, "known_errors": ["This method's transition states missed our check against measurements: r²SCAN+rVV10 put 18 of 19, mostly of small molecules on silicon and metals, lower against the gas than experiments do, and was off by 0.38 eV on average (76% of their mean size, or 3.7 decades in a rate at 250 °C), and rev-vdW-DF2 by 0.30 eV (59%). A second check judged r²SCAN+rVV10's mean errors by pass marks that we fixed beforehand. Its measurements are mostly of small molecules, and its desorptions mostly of weakly bound ones, near 200 K. The 55 free-energy barriers to desorption from metals were 22% off, mostly too high, which passes, but is no better than guessing one value for all (rev-vdW-DF2 was 30% off, mostly too low, and misses). Without Au and Ag r²SCAN+rVV10's error is 32%, which would miss. The 31 on bare oxides and graphite were 18% off, which passes (rev-vdW-DF2 was 29% off, and misses). The 20 prefactors of desorption were 1.5 decades off, mostly too high, which only just passes, but is no better than guessing one value for all. The 16 free-energy barriers to a first reaction on metals were 26% off, mostly too low, which misses (rev-vdW-DF2 was 26% off, mostly too low, and misses). The 14 free-energy barriers to a layer's decomposition on metals were 51% off, mostly too high, which misses, and is no better than guessing one value for all (rev-vdW-DF2 was 50% off, and misses). The worst was four times too high, in a perfect layer that left its fragments no free site, and 3 more layers gave no value. The 10 chances that a precursor reacts at a collision were 4.2 decades off, too high in 8, which misses, and is no better than guessing one value for all (rev-vdW-DF2 was 4.0 decades off, too high in 8, and misses). About half of those references are our estimates from the dose that saturates a face, whereas the calculation is for its best site. The 12 chances that H₂ or CH₄ reacts at a collision with a metal were 1.6 decades off, too high in 12, which passes (rev-vdW-DF2 was 1.0 decades off, too high in 10, and passes). The 43 full layers' densities were 27% off, which misses. On metals the outcome was right for 42 of 43 molecules that react on heating, and 18 of 27 that leave whole, which misses. Another 5 of its slowest cases hadn't ended. No rate was checked for a precursor of Mo, Ru or Hf, on a native oxide, or for any precursor on a layer.", "Outside the rates, energies are electronic ones, extrapolated to no smearing, with no zero-point, thermal or entropy terms and no spin–orbit coupling. They hold for this slab and coverage, and the slab's size wasn't varied for this case.", "The layer is one small, perfect patch, and its neighbours' rearranging adds noise to every energy. A molecule beside a gap, a step or an earlier loss may go much sooner. One that has made further bonds to the face or to its neighbours, which this layer leaves out, may go much later.", "These are calculated steps on ideal slabs, and no forecast of whether or where a film grows, even where the methods agree. A rule that we built on such steps called 22 of 50 published cases of selective deposition rightly (44%), where always saying “no selectivity” gets 25.", "The SiO₂ slab isn't in its lowest form. The values here count from the slab as it was prepared, unless they say otherwise."], "doubts": ["This is one patch of 1.5 nm² of one glass, whose sites differ from each other and from other patches'. It has strained small rings, and hollows about 5 Å deep.", "Some of these results are doubtful; see the notes after them."], "binding": {"value": {"quantity": "adsorption energy, which is negative where it binds. With its sign turned it's the barrier to desorption, if none lies in the way of adsorption", "eV": {"r²SCAN+rVV10": -0.72, "HSE06-D3(BJ)": -0.63, "optB88-vdW": -0.69, "rev-vdW-DF2": -0.64, "ωB97M-V": -0.68}, "agreement": "The slab's 5 methods with dispersion agree on the sign, and span 0.09 eV, or 12% of r²SCAN+rVV10's value."}, "held_by": "1 hydrogen bond between its O and the face's H, 1 hydrogen bond between its H and the face's N and 1 hydrogen bond between its H and the face's O", "shortest_distances_Å": {"its O to the face's H": 1.53, "its H to the face's N": 1.81, "its H to the face's O": 1.89}, "states": {"the surface alone": {"bonded_neighbours_Å": {"H93": "O92 1.01", "N102": "N101 1.34, C103 1.35"}, "bader_charges_e": {"H93": 0.65, "N102": -0.66}, "gap_eV": {"r²SCAN+rVV10": 3.04, "HSE06-D3(BJ)": 3.76}, "band_edges_from_the_vacuum_eV": {"r²SCAN+rVV10": {"highest_filled": -5.73, "lowest_empty": -2.69}, "HSE06-D3(BJ)": {"highest_filled": -6.09, "lowest_empty": -2.33}}, "dipole_e_Å": 0.04}, "the free molecule": {"bonded_neighbours_Å": {"O135": "H136 0.96, H137 0.96", "H136": "O135 0.96"}, "bader_charges_e": {"O135": -1.13, "H136": 0.57}, "homo_lumo_gap_eV": {"r²SCAN+rVV10": 7.22, "HSE06-D3(BJ)": 7.97}}, "the bound molecule": {"bonded_neighbours_Å": {"H93": "O92 1.02", "N102": "N101 1.34, C103 1.34", "O135": "H137 0.97, H136 0.98", "H136": "O135 0.98"}, "bader_charges_e": {"H93": 0.66, "N102": -0.69, "O135": -1.23, "H136": 0.62, "sum over the atoms from the gas": 0.01}, "gap_eV": {"r²SCAN+rVV10": 3.19, "HSE06-D3(BJ)": 3.92}, "dipole_e_Å": 0.07}}, "vibrations": {"method": "r²SCAN+rVV10, harmonic, with imaginary wavenumbers written as negative", "moving_atoms": "H4NO2", "zero_point_energy_less_the_reactants_eV": 0.12, "wavenumbers_per_cm": [3615, 3348, 3123, 2513, 1686, 1224, 1153, 1119, 1028, 939, 863, 819, 778, 606, 510, 435, 302, 292, 255, 161, 144]}, "positions_Å": "O92 9.00 4.30 14.85; H93 9.28 4.01 15.79; N101 11.17 0.54 15.88; N102 10.87 1.08 17.06; C103 11.76 0.54 17.91; O135 9.44 3.47 17.22; H136 9.99 2.65 17.21; H137 8.53 3.13 17.23"}, "reactions": [{"sort": "the group's replacement by the co-reactant", "equation": "C₆H₄N₃* + H₂O → benzotriazole + OH*", "reacting_bonds": {"where_the_path's_search_began": "at a Si atom bonded to one N and three O, for the second molecule that was tried", "bonds_to_form": ["H136–N113", "O135–Si72"], "bonds_to_break": ["O135–H136", "N114–Si72"]}, "outcome": "Two saddles were found on the path.", "doubts": ["Some of these results are doubtful; see the notes after them."], "values": [{"quantity": "barrier, from the bound molecule to the highest saddle", "eV": {"r²SCAN+rVV10": 0.67, "HSE06-D3(BJ)": 0.7, "optB88-vdW": 0.73, "rev-vdW-DF2": 0.67, "ωB97M-V": 0.77}, "agreement": "The slab's 5 methods with dispersion span 0.10 eV, or 15% of r²SCAN+rVV10's value."}, {"quantity": "energy of the highest saddle, from the reactants apart", "eV": {"r²SCAN+rVV10": -0.06, "HSE06-D3(BJ)": 0.07, "optB88-vdW": 0.04, "rev-vdW-DF2": 0.02, "ωB97M-V": 0.09}, "agreement": "The slab's 5 methods with dispersion disagree on the sign, and span 0.15 eV, about a value near zero."}, {"quantity": "reaction energy with all the products on the surface, from the reactants apart", "eV": {"r²SCAN+rVV10": -1.02, "HSE06-D3(BJ)": -0.98, "optB88-vdW": -0.94, "rev-vdW-DF2": -0.92, "ωB97M-V": -1.03}, "agreement": "The slab's 5 methods with dispersion agree on the sign, and span 0.11 eV, or 11% of r²SCAN+rVV10's value."}, {"quantity": "reaction energy with the by-product in the gas, from the reactants apart", "eV": {"r²SCAN+rVV10": -0.25, "HSE06-D3(BJ)": -0.17, "optB88-vdW": -0.03, "rev-vdW-DF2": -0.22, "ωB97M-V": -0.21}, "agreement": "The slab's 5 methods with dispersion agree on the sign, and span 0.22 eV, or 88% of r²SCAN+rVV10's value."}, {"quantity": "desorption energy of the by-product, which includes the surface's relaxation afterwards, with no barrier searched for", "eV": {"r²SCAN+rVV10": 0.77, "HSE06-D3(BJ)": 0.81, "optB88-vdW": 0.91, "rev-vdW-DF2": 0.7, "ωB97M-V": 0.82}, "agreement": "The slab's 5 methods with dispersion agree on the sign, and span 0.21 eV, or 27% of r²SCAN+rVV10's value."}], "states": [{"state": "the path's start", "is": "a minimum", "energy_eV": -0.1, "lengths_Å": {"H136–N113": 1.56, "O135–Si72": 1.93, "O135–H136": 1.03, "N114–Si72": 1.84}}, {"state": "saddle 1", "is": "a saddle", "energy_eV": -0.06, "lengths_Å": {"H136–N113": 1.27, "O135–Si72": 1.83, "O135–H136": 1.2, "N114–Si72": 1.88}, "angles_deg": {"O135–H136–N113": 141, "H136–O135–Si72": 102, "N114–Si72–O135": 82}, "imaginary_wavenumber_per_cm": 740, "bonded_neighbours_Å": {"Si72": "O92 1.63, O60 1.67, O70 1.69, O135 1.83, N114 1.88", "N113": "H136 1.27, C112 1.34, N114 1.34", "N114": "N115 1.31, N113 1.34, Si72 1.88", "O135": "H137 0.96, H136 1.20, Si72 1.83", "H136": "O135 1.20, N113 1.27"}, "bader_charges_e": {"Si72": 3.33, "N113": -0.8, "N114": -0.5, "O135": -1.32, "H136": 0.61}, "gap_eV": {"r²SCAN+rVV10": 3.32, "HSE06-D3(BJ)": 4.04}, "dipole_e_Å": -0.1}, {"state": "intermediate 1", "is": "a minimum", "energy_eV": -0.33, "lengths_Å": {"H136–N113": 1.02, "O135–Si72": 1.7, "O135–H136": 1.87, "N114–Si72": 1.97}}, {"state": "saddle 2", "is": "a saddle", "energy_eV": -0.26, "lengths_Å": {"H136–N113": 1.01, "O135–Si72": 1.66, "O135–H136": 1.95, "N114–Si72": 2.24}, "angles_deg": {"O135–H136–N113": 114, "H136–O135–Si72": 115, "N114–Si72–O135": 76}, "imaginary_wavenumber_per_cm": 58, "bonded_neighbours_Å": {"Si72": "O92 1.61, O135 1.66, O70 1.67, O60 1.70, N114 2.24", "N113": "H136 1.01, N114 1.34, C112 1.35", "N114": "N115 1.29, N113 1.34, Si72 2.24", "O135": "H137 0.96, Si72 1.66", "H136": "N113 1.01"}, "bader_charges_e": {"Si72": 3.33, "N113": -0.83, "N114": -0.22, "O135": -1.42, "H136": 0.52}, "gap_eV": {"r²SCAN+rVV10": 3.35, "HSE06-D3(BJ)": 4.08}, "dipole_e_Å": -0.09}, {"state": "the path's end", "is": "a minimum", "energy_eV": -1.02, "lengths_Å": {"H136–N113": 1.02, "O135–Si72": 1.62, "O135–H136": 1.94, "N114–Si72": 3.95}, "bonded_neighbours_Å": {"Si72": "O92 1.60, O135 1.62, O70 1.63, O60 1.63", "N113": "H136 1.02, N114 1.35, C112 1.36", "N114": "N115 1.29, N113 1.35", "O135": "H137 0.97, Si72 1.62", "H136": "N113 1.02"}, "bader_charges_e": {"Si72": 3.35, "N113": -0.85, "N114": -0.07, "O135": -1.47, "H136": 0.5}, "gap_eV": {"r²SCAN+rVV10": 3.21, "HSE06-D3(BJ)": 3.94}, "dipole_e_Å": -0.59}, {"state": "the surface after the step", "is": "a minimum", "lengths_Å": {"O135–Si72": 1.6}, "bonded_neighbours_Å": {"Si72": "O135 1.60, O92 1.61, O60 1.64, O70 1.64", "O135": "H137 0.97, Si72 1.60"}, "bader_charges_e": {"Si72": 3.35, "O135": -1.48}, "gap_eV": {"r²SCAN+rVV10": 3.24, "HSE06-D3(BJ)": 3.97}, "band_edges_from_the_vacuum_eV": {"r²SCAN+rVV10": {"highest_filled": -6.01, "lowest_empty": -2.77}, "HSE06-D3(BJ)": {"highest_filled": -6.38, "lowest_empty": -2.42}}, "dipole_e_Å": -0.3}, {"state": "the leaving gas", "is": "a molecule of C₆H₅N₃", "lengths_Å": {"H136–N113": 1.01}, "bonded_neighbours_Å": {"N113": "H136 1.01, C112 1.36, N114 1.36", "N114": "N115 1.29, N113 1.36", "H136": "N113 1.01"}, "bader_charges_e": {"N113": -0.84, "N114": -0.05, "H136": 0.45}, "homo_lumo_gap_eV": {"r²SCAN+rVV10": 4.18, "HSE06-D3(BJ)": 4.96}}], "vibrations_at_its_top": {"method": "r²SCAN+rVV10, harmonic, with imaginary wavenumbers written as negative", "moving_atoms": "C6H6N3OSi", "zero_point_energy_less_the_reactants_eV": 0.02, "wavenumbers_per_cm": [3828, 3194, 3190, 3176, 3161, 1879, 1655, 1601, 1536, 1478, 1433, 1387, 1343, 1310, 1303, 1275, 1205, 1175, 1154, 1053, 1013, 1000, 967, 949, 915, 867, 835, 785, 765, 724, 707, 674, 659, 616, 586, 567, 534, 495, 447, 438, 388, 292, 284, 253, 207, 146, 118, 79, 61, 47, -734]}, "positions_Å": {"saddle 1": "O60 7.89 6.02 13.18; O70 9.65 6.67 14.75; Si72 8.04 6.17 14.83; O92 8.27 4.88 15.79; C109 7.41 10.97 18.83; C110 6.05 10.58 18.80; C111 5.59 9.55 18.01; C112 6.56 8.88 17.24; N113 6.48 7.89 16.35; N114 7.73 7.69 15.90; N115 8.63 8.48 16.44; C116 7.93 9.26 17.29; C117 8.37 10.33 18.08; H118 7.69 11.81 19.45; H119 5.35 11.12 19.42; H120 4.55 9.28 17.96; H121 9.40 10.65 18.06; O135 6.23 5.99 15.01; H136 5.94 6.92 15.71; H137 5.75 5.98 14.17", "the surface after the step": "O60 7.93 6.05 13.17; O70 9.70 6.98 14.87; Si72 8.17 6.39 14.76; O92 8.13 5.05 15.65; O135 7.11 7.44 15.35; H137 7.07 8.37 15.09"}, "notes_on_the_results": {"doubts": ["The path's start lies 0.62 eV above the adsorbed complex. No path up to it was converged, so a higher saddle may lie there."]}}], "rates": {"about": "Rates are by transition-state theory, from each named method's energies on r²SCAN+rVV10's structures, with a value for each temperature. The spread is the range of the methods' logarithms. rev-vdW-DF2 and optB88-vdW are close kin, so their agreement shows little. Gases are ideal, with their translation, rigid rotation, symmetry number and spin. Calculated vibrations are r²SCAN+rVV10's harmonic ones, of the whole molecule and of the surface's light atoms that it engages. A small imaginary one counts as real, and any under 50 cm⁻¹ is raised to that. Every site is taken to cover 0.2 nm², to match the calculated one, to ignore its neighbours and to trap each molecule that strikes it while it's empty. Desorption follows from that by detailed balance. “At once” marks a constant over kT/h, about 10¹³ s⁻¹, where this theory fails and no spread is given. A reaction's rate is how fast an unreacted site is converted for good, if that were its only reaction. A layer's group that leaves as a molecule counts as lost only once it's in the gas. The rate includes the wait for a molecule, so it can't exceed the collisions, and methods that all reach that limit may still differ on the barrier. Tunnelling, other conformers and a weakly bound molecule's free gliding are left out, so the spread isn't the whole error. These are single steps on an ideal face, and not rates of growth.", "celsius": [150, 250, 350, 450], "gas_pressure_Pa": 10, "log10_collisions_with_a_site_per_second": [4.8, 4.7, 4.7, 4.7], "the_whole_molecule": {"vibrations": "calculated", "entropy_of_adsorption_J_per_mol_K_at_250_C_and_1_bar": -156, "desorption": {"log10_prefactor_per_second_at_250_C": 16.6, "arrhenius_activation_energy_eV_at_250_C": {"r²SCAN+rVV10": 0.62, "rev-vdW-DF2": 0.54, "optB88-vdW": 0.58, "HSE06-D3(BJ)": 0.53, "ωB97M-V": 0.57}, "log10_rate_constant_per_second": {"r²SCAN+rVV10": [9.2, 10.6, 11.6, 12.3], "rev-vdW-DF2": [10.2, 11.5, 12.3, 12.9], "optB88-vdW": [9.7, 11.0, 11.9, 12.5], "HSE06-D3(BJ)": [10.3, 11.5, 12.3, 12.9], "ωB97M-V": [9.8, 11.1, 12.0, 12.6], "spread": [1.1, 0.9, 0.7, 0.6]}}, "log10_share_of_sites_taken_if_it_did_not_react": {"r²SCAN+rVV10": [-4.4, -5.9, -6.9, -7.6], "rev-vdW-DF2": [-5.4, -6.7, -7.6, -8.2], "optB88-vdW": [-4.9, -6.3, -7.2, -7.9], "HSE06-D3(BJ)": [-5.5, -6.8, -7.6, -8.2], "ωB97M-V": [-5.0, -6.4, -7.3, -7.9], "spread": [1.1, 0.9, 0.7, 0.6]}}, "reactions": [{"equation": "C₆H₄N₃* + H₂O → benzotriazole + OH*", "vibrations": "calculated", "over_its_transition_state_from_the_bound_molecule": {"log10_prefactor_per_second_at_250_C": 12.7, "arrhenius_activation_energy_eV_at_250_C": {"r²SCAN+rVV10": 0.58, "rev-vdW-DF2": 0.58, "optB88-vdW": 0.64, "HSE06-D3(BJ)": 0.61, "ωB97M-V": 0.68}, "log10_rate_constant_per_second": {"r²SCAN+rVV10": [5.8, 7.1, 8.0, 8.6], "rev-vdW-DF2": [5.8, 7.1, 8.0, 8.7], "optB88-vdW": [5.0, 6.5, 7.5, 8.2], "HSE06-D3(BJ)": [5.4, 6.8, 7.7, 8.4], "ωB97M-V": [4.6, 6.1, 7.2, 8.0], "spread": [1.2, 1.0, 0.8, 0.7]}}, "log10_reverse_rate_constant_per_second": {"r²SCAN+rVV10": [0.9, 2.9, 4.2, 5.2], "rev-vdW-DF2": [1.1, 3.1, 4.4, 5.3], "optB88-vdW": [0.6, 2.7, 4.0, 5.0], "HSE06-D3(BJ)": [-0.1, 2.1, 3.6, 4.6], "ωB97M-V": [-0.9, 1.4, 3.0, 4.1], "spread": [2.0, 1.7, 1.4, 1.2]}, "desorption_of_its_by_product": {"log10_prefactor_per_second_at_250_C": 16.9, "arrhenius_activation_energy_eV_at_250_C": {"r²SCAN+rVV10": 0.66, "rev-vdW-DF2": 0.58, "optB88-vdW": 0.8, "HSE06-D3(BJ)": 0.7, "ωB97M-V": 0.7}, "log10_rate_constant_per_second": {"r²SCAN+rVV10": [9.0, 10.5, 11.5, 12.2], "rev-vdW-DF2": [9.9, 11.2, 12.1, 12.7], "optB88-vdW": [7.3, 9.2, 10.4, 11.2], "HSE06-D3(BJ)": [8.5, 10.2, 11.2, 12.0], "ωB97M-V": [8.5, 10.1, 11.2, 11.9], "spread": [2.6, 2.0, 1.7, 1.5]}}, "log10_chance_that_a_colliding_molecule_reacts_before_it_leaves": {"r²SCAN+rVV10": [-3.5, -3.6, -3.6, -3.6], "rev-vdW-DF2": [-4.4, -4.3, -4.3, -4.2], "optB88-vdW": [-4.6, -4.5, -4.4, -4.3], "HSE06-D3(BJ)": [-4.9, -4.7, -4.6, -4.5], "ωB97M-V": [-5.2, -5.0, -4.8, -4.6], "spread": [1.7, 1.4, 1.2, 1.0]}, "log10_rate_per_site_per_second": {"r²SCAN+rVV10": [1.3, 1.2, 1.1, 1.0], "rev-vdW-DF2": [0.4, 0.4, 0.4, 0.5], "optB88-vdW": [0.1, 0.2, 0.3, 0.3], "HSE06-D3(BJ)": [-0.1, 0.0, 0.1, 0.2], "ωB97M-V": [-0.4, -0.2, -0.1, 0.0], "spread": [1.7, 1.4, 1.2, 1.0]}}]}, "notes_on_the_results": {"doubts": ["The layer is crowded, in that its weakest molecule gains 0.4 eV less than a lone one in r²SCAN+rVV10. Any one molecule's loss can relieve that, so a fast loss may only thin the layer."]}, "run_times": ["r²SCAN+rVV10 relaxation, with the learned potential PET-MAD choosing the steps, 6 runs (123 to 137 atoms): 62 to 248 s each on 16 vCPUs (AMD EPYC).", "r²SCAN+rVV10 single point, with a search for lower electronic states, 11 runs (123 to 137 atoms): 94 to 227 s each on 16 vCPUs (AMD EPYC).", "r²SCAN+rVV10 relaxation of a molecule in the DFT code, with the learned potential PET-MAD choosing the steps, 2 runs (3 to 14 atoms): 14 to 50 s each on 8 vCPUs (AMD EPYC).", "r²SCAN+rVV10 single point of a molecule in the DFT code, with a search for lower electronic states, 2 runs (3 to 14 atoms): 15 to 97 s each on 8 vCPUs (AMD EPYC, Intel Xeon).", "search for the step's paths with the learned potential PET-MAD and D3(BJ) (137 atoms): 6,396 s on 32 vCPUs (AMD EPYC).", "r²SCAN+rVV10 search for saddles and their ends in the DFT code, with the learned potential PET-MAD choosing the steps (137 atoms): 1,599 s on 16 vCPUs (Intel Xeon).", "anneals by molecular dynamics, and relaxations with a learned potential, and not DFT (123 atoms): 52 s on one shared H100.", "rev-vdW-DF2 single point of a molecule in the DFT code, with a search for lower electronic states, 2 runs (3 to 14 atoms): 9 to 30 s each on 8 vCPUs (AMD EPYC).", "optB88-vdW single point of a molecule in the DFT code, with a search for lower electronic states, 2 runs (3 to 14 atoms): 16 to 31 s each on 8 vCPUs (AMD EPYC).", "HSE06-D3(BJ) single point of a molecule in the DFT code, with a search for lower electronic states, 2 runs (3 to 14 atoms): 10 to 36 s each on 8 vCPUs (AMD EPYC).", "ωB97M-V single point of a molecule in the DFT code, with a search for lower electronic states, 2 runs (3 to 14 atoms): 44 to 125 s each on 8 vCPUs (AMD EPYC).", "rev-vdW-DF2 single point, with a search for lower electronic states (134 atoms): 71 s on 16 vCPUs (AMD EPYC).", "optB88-vdW single point, with a search for lower electronic states (134 atoms): 78 s on 16 vCPUs (AMD EPYC).", "HSE06-D3(BJ) single point, with a search for lower electronic states (134 atoms): 15 s on one H200.", "ωB97M-V single point, with a search for lower electronic states (134 atoms): 41 s on one H200.", "rev-vdW-DF2 single points on 5 structures in the DFT code, with a search for lower electronic states (137 atoms): 354 s on 16 vCPUs (AMD EPYC).", "optB88-vdW single points on 5 structures in the DFT code, with a search for lower electronic states (137 atoms): 300 s on 16 vCPUs (AMD EPYC).", "HSE06-D3(BJ) single points on 5 structures in the DFT code, with a search for lower electronic states (137 atoms): 93 s on one H200.", "ωB97M-V single points on 5 structures in the DFT code, with a search for lower electronic states (137 atoms): 197 s on one H200.", "r²SCAN+rVV10 force constants by finite differences in the DFT code, 10 runs (123 to 137 atoms): 305 to 1,504 s each on 16 vCPUs (AMD EPYC, Intel Xeon).", "r²SCAN+rVV10 force constants by finite differences in the DFT code, 2 runs (3 to 14 atoms): 57 to 940 s each on 8 vCPUs (AMD EPYC, Intel Xeon)."]}